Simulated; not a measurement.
{"formula": "SrTa2Nb2O6", "space_group": "P4/mmm", "property": "orbital make-up of the electronic states", "method": {"name": "r²SCAN, with Löwdin's projections of the states", "program": "our DFT code", "known_error": "In our tests on 61 crystals, our DFT code and VASP agreed within 0.05 eV on a centre and 1 point on a share nine times in ten, but another choice of orbitals often changes a share by 10 to 60% of itself, and typically moves a centre by 0.1 eV, or by 0.3 for an early metal's d and 0.7 for a metal's p."}, "notes": ["Our DFT code projects the states on free atoms' orbitals, made orthogonal by Löwdin's method, and our own script averages over energy, so counts and shares are approximate.", "A shell's centre is the mean energy of the middle 80% of its filled states, over all its element's atoms, and its marks are the means around their 10% and 90% points. Its count includes its share of the bonds, so a formally empty shell has one too.", "What a shell has below the lowest energy that is counted, as in the 2s bands of N, O and F, is left out, so its count can be short.", "Energies are from the Fermi level, and states are counted down to −12 eV. A shell may have gaps between its marks, so its centre is a mean and needn't be a level. Weight in a distant band can pull a mark far out, and the centre too.", "Densities of states are of both spins, and are converged to about 5%, except beside narrow peaks and in dips. Those at the Fermi level are averaged over about 0.1 eV, so beside a steep edge they take in its tail.", "The rest of the states lies in shells that aren't named, such as most elements' outer s, or in no orbital, as between the atoms. Most metals' empty p shells aren't projected on, so their neighbours' counts and shares take in part of that weight.", "The empty d shell of Sr is projected on for the shares, and not for the counts.", "The d shell of Sr is wide enough to take in part of the neighbours' states, so its weight at the Fermi level can be too high.", "These states are calculated without spin–orbit coupling, which would split Ta 5d."], "values": {"filled_shells": {"Ta 5d": {"electrons_per_atom": 3.0, "centre_eV": -4.66, "lower_mark_eV": -8.1, "upper_mark_eV": -0.5}, "Nb 4d": {"electrons_per_atom": 3.7, "centre_eV": -3.48, "lower_mark_eV": -8.1, "upper_mark_eV": -1.0}, "O 2p": {"electrons_per_atom": 5.0, "centre_eV": -6.43, "lower_mark_eV": -8.3, "upper_mark_eV": -4.5}}, "states_at_the_fermi_level_per_eV_per_atom": 0.17, "mean_states_per_eV_per_atom_in_ranges_from_the_fermi_level": {"−1.5 to 0 eV": 0.21, "−0.3 to 0 eV": 0.18, "0 to 0.3 eV": 0.2, "0 to 1.5 eV": 0.4}, "shares_at_the_fermi_level_percent": {"Ta 5d": 67, "Nb 4d": 17, "O 2p": 10, "Sr 4d": 1, "the rest": 4}, "states_at_the_fermi_level_per_eV_per_atom_of_its_element": {"Sr 4d": 0.029, "Ta 5d": 0.64, "Nb 4d": 0.17, "O 2p": 0.033}}, "structure": {"cell": {"a": 4.161, "c": 8.077}, "sites": [["Sr", "1a", 0, 0, 0], ["Ta", "2h", 0.5, 0.5, 0.2514], ["Nb", "2e", 0, 0.5, 0.5], ["O", "1b", 0, 0, 0.5], ["O", "1c", 0.5, 0.5, 0], ["O", "4i", 0, 0.5, 0.2332]], "relaxed_in": "r²SCAN", "starting_structure": "a calculated one, made by putting other elements into a structure from the Materials Project or the Crystallography Open Database and relaxing it with the learned potential PET-OMat"}, "ground_state": {"method": "r²SCAN", "program": "our DFT code", "energy_above_hull_meV_per_atom": 37, "magnetic_order": "none"}, "notes_on_the_results": {"notes": ["Within 1.5 eV of the Fermi level the density of states, per eV and atom and averaged over about 0.1 eV, is highest (0.64) at +1.20 eV. Within 1.5 eV of the Fermi level it is lowest (0.17) at −1.00 eV."]}, "run_times": {"this_property": ["Our DFT code, r²SCAN single point with density of states, 2 runs (11 atoms, 405 k-points, 2,048-point k-mesh for the density of states): 17 s each on 16 vCPUs (AMD EPYC).", "Of these, the runs added for the analysis of the shells (methods run: r²SCAN) used 4.5 vCPU-minutes.", "Of these, the runs added for the analysis of the Fermi level (methods run: r²SCAN) used 4.5 vCPU-minutes.", "A calculation may also rest on runs that weren't added for it."]}}